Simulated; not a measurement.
{"formula": "AlSe", "space_group": "P6_3mc", "property": "refractive index and optical absorption", "method": {"name": "r²SCAN+rVV10 by independent particles, moved to HSE06's gap, without excitons, local fields, phonons or spin–orbit coupling", "program": "dft", "known_error": "In our tests on 54 crystals with direct gaps over 1.2 eV, it missed the refractive index measured below the gap by 3% on average, while Abbe numbers were about a quarter too high, and absorption near the edge was often only half the measured."}, "notes": ["Local fields would lower the index and the absorption most for light polarised perpendicular to its layers. In our tests on four layered semiconductors, that index less the one within the layers was 0.2 to 0.6 too high, so a large birefringence may be half the real one, and a small one many times too small or of the wrong sign.", "The onsets share the error of HSE06's gap. In our tests on 150 semiconductors to which it gave 1 to 4 eV, HSE06 missed the measured gap by 0.3 eV on average, and was up to about 1 eV too narrow in ionic ones.", "The remaining notes are on the crystal's structure and ground state.", "The gap in r²SCAN+rVV10 is typically 20 to 30% too narrow, by our tests."], "caution": "Some of these results are doubtful; see the notes after them.", "structure": {"cell": {"a": 3.746, "c": 32.928}, "sites": [["Al", "2a", 0, 0, 0], ["Al", "2a", 0, 0, 0.0783], ["Al", "2b", "1/3", "2/3", 0.2503], ["Al", "2b", "1/3", "2/3", 0.3286], ["Se", "2a", 0, 0, 0.2155], ["Se", "2a", 0, 0, 0.3634], ["Se", "2b", "1/3", "2/3", 0.1131], ["Se", "2b", "1/3", "2/3", 0.9652]], "relaxed_in": "r²SCAN+rVV10", "starting_structure": "a guess, made by putting other elements into another crystal's structure, and relaxing or resizing it with learned potentials"}, "values": {"refractive_index_at_long_wavelengths": 2.5, "electronic_permittivity": 6.24, "refractive_index_at_589_nm": 2.68, "refractive_index_at_589_nm_by_polarisation": {"across c": 2.74, "along c": 2.57}, "birefringence_at_long_wavelengths": 0.128, "birefringence_at_589_nm": 0.161, "abbe_number": null, "onset_of_direct_absorption_at_1_per_μm_eV": 3.0, "onset_above_band_gap_eV": 1.16, "onset_of_direct_absorption_at_10_per_μm_eV": 3.37, "direct_absorption_at_589_nm_per_μm": 0, "efficiency_of_an_ideal_solar_cell_0.5_μm_thick_by_direct_absorption_percent": 2.6}, "ground_state": {"method": "r²SCAN+rVV10", "program": "dft", "energy_above_hull_meV_per_atom": 11, "magnetic_order": "none"}, "notes_on_the_results": {"notes": ["Every transition is moved up by 0.31 eV, which makes the least direct gap 2.95 eV, as in HSE06. The band gap in HSE06 is 1.84 eV, and without phonons nothing is absorbed between the two.", "The transition across r²SCAN+rVV10's least direct gap, at Γ, is allowed: its Kane energy 2|p|²/m is 3.13 eV, as a mean over polarisations (0.00 across c and 9.4 along c).", "The polarisations' onsets lie close together: their spread, from where one reaches 1 per μm to where all do, is 0.02 eV.", "Up to 10 eV, the mean ε₂, smoothed by 0.1 eV, has peaks of 7.2 at 3.7 eV and 17 at 6.1 eV.", "The mean index rises by 0.1706 from 656 to 486 nm, for an Abbe number of 9.9, which doesn't count, since with phonons the crystal would absorb some of that light across its indirect gap.", "Sunlight (AM1.5G) offers 18.6 mA/cm² above the band gap of 1.84 eV, of which a film 500 nm thick on a mirror, with no reflection at its front, absorbs 1.9 by direct transitions. With only the radiative loss of a perfect absorber with that gap, a film's efficiency would be 2.6%. With so indirect a gap a real film also absorbs with a phonon's help, as silicon does, and could be far more efficient.", "The remaining notes are on the crystal's structure and ground state.", "The crystal's relaxation moved far from the starting structure."]}, "run_times": {"this_property": ["HSE06 single point with band energies (16 atoms, 49 k-points, bands at 6 k-points): 37 s on 16 vCPUs (AMD EPYC).", "r²SCAN+rVV10 single point with independent-particle optics (16 atoms, 64 k-points, 149 bands, k·p interpolation between the k-points): 63 s on 4 vCPUs (AMD EPYC).", "r²SCAN+rVV10 single point with independent-particle optics (16 atoms, 64 k-points, 1 k-point for the optics, 33 empty bands): 28 s on 4 vCPUs (AMD EPYC).", "Together these used 16 vCPU-minutes."]}}